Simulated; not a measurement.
{"formula": "TmMn2", "space_group": "P6_3/mmc", "property": "electric field gradients and quadrupole couplings", "method": {"name": "r²SCAN", "program": "our DFT code", "known_error": "In our tests on 74 crystals, none a known magnet or with a U, 83 quadrupole couplings lay typically 10% from the measured ones, but small ones can be far off, and in four salts with nearly degenerate d orbitals Fe's Mössbauer splittings were mostly 1.6 to 3 times too large."}, "notes": ["The gradients are for atoms at rest. Vzz is the tensor's principal value of largest size. A coupling is the size of eQVzz/h, for the isotope's tabulated quadrupole moment Q (Stone, IAEA, INDC(NDS)-0833, 2021). A site's number counts its element's sites in the structure's order.", "In our tests on five metals of lanthanides with 4f in the core, each relaxed in both codes, our DFT code's and VASP's gradients at atoms other than the lanthanide and Pt differed by up to a quarter, and small ones and their asymmetries by more.", "Any hyperfine field from the 4f moments of Tm is left out.", "The remaining notes are on the crystal's structure and ground state.", "A real form can lie above another if it is made at high pressure or temperature. DFT can also misrank two forms, as r²SCAN puts rutile above anatase, and hcp Co above bcc.", "Tm is calculated as trivalent, with its 4f electrons held in the core, so their moment and levels are left out. Its PAW file is pslibrary's, regenerated with an added f projector that was set by agreement with VASP.", "r²SCAN can give a metal moments that are too large, or that the real one lacks, and can choose the wrong order.", "r²SCAN's large moments on Mn made several metals' volumes over 5% too large in our tests."], "caution": "The crystal's structure or ground state is in some doubt; see the notes after the results.", "structure": {"cell": {"a": 5.459, "c": 8.935}, "sites": [["Tm", "4f", "1/3", "2/3", 0.0622], ["Mn", "2a", 0, 0, 0], ["Mn", "6h", 0.832, 0.664, 0.25]], "relaxed_in": "r²SCAN", "starting_structure": "a measured one from the Crystallography Open Database"}, "values": {"sites": {"Tm": {"Vzz_1e21_V_per_m2": null}, "Mn1": {"Vzz_1e21_V_per_m2": -1.79, "asymmetry": 0.22, "Vzz_axis": "along c", "isotope": "55Mn", "quadrupole_coupling_size_MHz": 14.3, "highest_NQR_line_MHz": 4.25}, "Mn2": {"Vzz_1e21_V_per_m2": -1.95, "asymmetry": 0.73, "Vzz_axis": "at right angles to c", "isotope": "55Mn", "quadrupole_coupling_size_MHz": 15.6, "highest_NQR_line_MHz": 4.3}}}, "ground_state": {"method": "r²SCAN", "program": "our DFT code", "energy_above_hull_meV_per_atom": 10, "magnetic_order_without_4f_moments": "antiferromagnetic"}, "notes_on_the_results": {"notes": ["In 10²¹ V/m², Vzz comes out as −3.9 (asymmetry 0.32) at Tm. That isn't given as a value, since the 4f electrons are frozen as a round shell, which leaves out their own gradient.", "By Löwdin's projections, Mn1's d orbitals hold 5.54 electrons, and dxy + dx²−y² − (dxz + dyz)/2 − dz² is −0.03, with z along the axis of Vzz; Mn2's d orbitals hold 5.52 electrons, and dxy + dx²−y² − (dxz + dyz)/2 − dz² is −0.06, with z along the axis of Vzz. These counts move charge from anions to cations, so they compare only between sites with like neighbours, and to about 0.03 electron. A positive imbalance makes Vzz more positive, but uneven p orbitals, which aren't counted, often outweigh it.", "The gradients are those of the magnetic state, whose order, uneven filling of the orbitals or slight distortion can give a site a gradient or an asymmetry that the structure's symmetry forbids. Where it makes a site's atoms differ, the largest is given. Vzz runs from −1.95 to −1.77 at Mn2. An NQR line leaves out the hyperfine field of that order, which would split it.", "The remaining notes are on the crystal's structure and ground state.", "Its volume ends 13% larger than in the measured structure from which it began, which is beyond the usual error.", "The crystal lies 10 meV per atom above another structure of this formula, one built by analogy with a form of TmFe₂, in space group Fd-3m.", "A non-collinear magnetic order, of which none was calculated, is likely to be lower.", "In its magnetic order, a distortion strains the crystal by up to 0.5% and shifts atoms by up to 0.10 Å, which is averaged out in the structure that is given."]}, "run_times": {"this_property": ["Our DFT code, r²SCAN single point with electric field gradients, 2 runs (24 atoms, spin-polarised): 2.5 min (192 k-points) and 2.9 min (400 k-points) on 16 vCPUs (AMD EPYC).", "Our DFT code, r²SCAN single point (24 atoms, 300 k-points, spin-polarised): 3.3 min on 16 vCPUs (AMD EPYC).", "Together these used 2.3 vCPU-hours."]}}